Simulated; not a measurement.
{"formula": "Hf3SiO8", "space_group": "I-42m", "property": "point defect", "of": {"defect": "O vacancy", "site": ["O", "8i", 0.2026, 0.2026, 0.4162]}, "method": {"name": "HSE06 supercell at one k-point, with the atoms held where r²SCAN left them after a search in PBEsol, and corrected for its size", "program": "VASP 6.6.1, with our DFT code for the band gap and the permittivities, and pydefect 0.10.1 for the correction", "known_error": "Seven anion vacancies' levels were 0.5 eV from measured ones on average."}, "notes": ["The remaining notes are on the crystal's structure and ground state.", "The gap in r²SCAN is typically 20 to 30% too narrow, by our tests."], "caution": "Some of these results are doubtful; see the notes after them.", "structure": {"cell": {"a": 4.934, "c": 10.405}, "sites": [["Hf", "2a", 0, 0, 0], ["Hf", "4d", 0, 0.5, 0.25], ["Si", "2b", 0, 0, 0.5], ["O", "8i", 0.19, 0.19, 0.1614], ["O", "8i", 0.2026, 0.2026, 0.4162]], "relaxed_in": "r²SCAN", "starting_structure": "an ordered model of a disordered alloy, made by putting other elements into a structure from the Materials Project or the Crystallography Open Database and relaxing it with the learned potential PET-OMat"}, "values": {"host_band_gap_eV": 6.32, "stable_charges": [2, 0, -1, -2], "transition_levels": [{"charges": "+2/0", "above_valence_band_eV": 4.04, "below_conduction_band_eV": 2.28}, {"charges": "0/-1", "above_valence_band_eV": 5.62, "below_conduction_band_eV": 0.7}, {"charges": "-1/-2", "above_valence_band_eV": 5.93, "below_conduction_band_eV": 0.38}]}, "ground_state": {"method": "r²SCAN", "program": "our DFT code", "energy_above_hull_meV_per_atom": 58, "magnetic_order": "none"}, "notes_on_the_results": {"notes": ["Charges from +2 to −2 were calculated, in a supercell of 96 atoms whose images lie 9.9 Å apart. There, at one mean-value k-point, away from Γ, VASP relaxed ten defect structures with PBEsol, and then, with r²SCAN, the best at each charge that the defect held. A relaxation stops, often at its first step in the second functional, once it is predicted to gain under 4 meV more in the first or 8 meV in the second, and that gain is counted. One that runs out of steps may have up to 50 meV left. The size correction (after Kumagai and Oba) uses a static permittivity of 15 to 22 by axis. Of two sites it is on the one that is lowest at a charge of +2, by 0.64 eV in PBEsol. Its other charges were started only there, and on another site its levels may differ.", "VASP then ran HSE06 on five of the defect's structures and on the perfect cell, with the atoms held. Those are the states that were stable in r²SCAN or might become so, and the hybrid hasn't tested any other charge. The valence-band top is the perfect cell's highest level, moved by r²SCAN's step from its k-point to the true top, and the gap of 6.3 eV is HSE06's by our DFT code. These values leave out spin–orbit coupling, which hardly changes the ground state's gap.", "As the Fermi level rises through the gap, the defect's charge goes from +2 to 0, then −1, then −2. (+2/0) lies 4.04 eV above the valence-band top and 2.28 eV below the conduction-band bottom. It takes more than one electron at once (negative U), and there the charge +1 lies 0.73 eV higher. (0/−1) lies 5.62 eV above the valence-band top and 0.70 eV below the conduction-band bottom. (−1/−2) lies 5.93 eV above the valence-band top and 0.38 eV below the conduction-band bottom.", "Counting from the valence-band top, the study from r²SCAN's energies, in the same gap, has (+2/0) at 3.94 eV; (0/−1) at 5.53 eV; (−1/−2) at 5.81 eV.", "At a charge of +2, its nearest Si (at first 1.66 Å away) moves about 0.85 Å outwards. At a charge of 0, its nearest Si (at first 1.66 Å away) moves about 0.15 Å inwards. At a charge of −1, with one unpaired electron and 58% of the atoms' spin on one Hf, its nearest Si (at first 1.66 Å away) moves about 0.15 Å inwards. At a charge of −2, its nearest Si (at first 1.66 Å away) moves about 0.2 Å inwards.", "In the study in r²SCAN, the last electron at a charge of −2 is bound hardly more deeply, if at all, than one that traps itself in the perfect crystal, which gains 0.60 eV with its self-interaction avoided. So it may belong or pass to the host, and that charge may not be stable. HSE06 often makes so wide a gap too narrow, by a few tenths of an eV or, in the widest, by over 2 eV, so levels may lie further from one edge or both than is given, and one just inside the true gap may be missed."]}, "run_times": {"this_property": ["Our DFT code, HSE06 single point with band energies (12 atoms, 75 k-points, bands at 5 k-points): 48 s on 16 vCPUs (AMD EPYC).", "Our DFT code, r²SCAN single point with band energies (12 atoms, 147 k-points, bands at 4 k-points): 10 s on 4 vCPUs (AMD EPYC).", "Our DFT code, r²SCAN DFPT Γ-point phonons, permittivity and Born charges with their ground state (12 atoms, 75 k-points, further k-points of its own for the field's response): 17 s on 16 vCPUs (AMD EPYC).", "pydefect, finite-size charge corrections, 17 runs: 2 to 3 s each on 4 vCPUs, summing to 37 s.", "Its runs, timed or not, include those on the perfect crystal, and the semilocal search for the defect's structures."]}}